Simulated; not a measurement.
{"property": "hyperfine couplings of a paramagnetic defect, as ESR and ENDOR would see them", "host": "rutile GeO₂", "formula": "GeO2", "defect": "a vacancy of Ge next to a vacancy of O", "symbol": "v_Ge–v_O", "charge": -1, "spin_S": "1/2", "method": "Every coupling is calculated by DFT, and not measured, in the plane-wave PAW program VASP 6.6.1 (a patched build), with the tensors as in Szász, Hornos, Marsman and Gali (Phys. Rev. B 88, 075202). Each is under its method's name: the screened hybrid HSE06; DD-PBE0, an unscreened hybrid with a share of 1/ε∞ = 0.249 of exact exchange (with ε∞ from r²SCAN in our DFT code); the meta-GGA r²SCAN; or the GGA PBEsol. With less exact exchange a trapped carrier tends to spread further. The cell has 144 sites, on r²SCAN's lattice from our DFT code, with the Γ point alone, a cutoff of 400 eV and the PAW files Ge_d_GW and O. The starting structure and the spin came from an earlier search over sites, shapes and spins, in r²SCAN and HSE06 in our DFT code. HSE06 relaxed it at that spin, aiming at forces under 0.05 eV/Å. Each method was then made self-consistent at that one structure and spin, from HSE06's orbitals. The contact term includes VASP's perturbative term for the core's polarisation at O, which VASP finds with a GGA's potential in every method. It leaves out the frozen core's polarisation at Ge. The calculation is scalar-relativistic, with no spin–orbit coupling, and so has no g shift and no orbital term. It has no vibrations either. Nuclear spins, moments and abundances are from EasySpin's table, after Stone (IAEA INDC(NDS)-0658 and 0650).", "lab_check": "For nuclei other than transition-metal guests' own, the method passed its check against 73 measured couplings of 45 centres: HSE06's median error in a coupling's size was 7%, with 65 within 30%. DD-PBE0's was 7%, r²SCAN's 10% and PBEsol's 19%. HSE06's median error in 16 measured quadrupole couplings' sizes was 8%, and 58 of 71 centres had the point group of their source's model. Signs weren't checked, and many of the measured values were read from abstracts or from others' tables. Another 8 measured centres have no finished calculation.", "known_error": "In tests in HSE06 on a few centres, the largest coupling of the atom with the most spin changed by up to 7% in a cell twice as large (5 centres, in SiC, AlN, Si₃N₄ and HfO₂), by up to 3% with a higher cutoff and finer grids (9 centres), and by under 1% when relaxed further (10). In the first two of those tests, weaker couplings changed by up to 11% and 6%. All of those were at the Γ point. For five more centres in smaller cells of InGaZnO₄, In₂O₃ and ZnO, three of them at a mean-value point, the higher cutoff and finer grids changed none by over 4%. In narrower gaps the spin reaches further, and the errors are larger: for Se⁺ in Si, in PBEsol, 512 sites on a mesh changed the nearest Si's coupling by about 20%, and a weaker one by over a factor of two. Each PAW file was tested on a few small radicals or free ions, against all-electron X2C in PySCF in the same functional, with the coupling's operator by our own code. Each isotope below has VASP's error in a for the worst test with s-like spin, and for the worst with pure p or d spin, whose a comes from polarisation alone, where there was such a test. Those errors are percentages of the all-electron HSE06 value, and a positive one lies on the side away from zero. With p or d spin, much of r²SCAN's and PBEsol's difference from HSE06 in a is this error in the core's treatment, so b and the atoms' spins compare the functionals more fairly. The field gradients weren't tested in that way. Quadrupole couplings of B, Zn, Ga, Ge and In may be somewhat off. Searching 61 defects again, with three times the random moves, found a lower state at 7 of their 183 stable charges (4%).", "definitions": "Couplings are for H = S·A·I, with the state's whole spin S, and include the sign of the isotope's magnetic moment. The isotropic part a is the contact term. The axial part b is half of the dipolar principal value of largest size, so an axial tensor has a + 2b along its axis and a − b across it. At g = 2, 28.0 MHz splits a line by 1 mT. Vzz is the electric field gradient's principal value of largest size, and η is |Vxx − Vyy|/|Vzz|. In the methods other than HSE06, b and Vzz are from the principal values whose axes lie nearest to HSE06's. An atom's spin is the net spin, in electrons, of all the space that is nearer to it than to any other atom, so a vacancy's is shared among its neighbours. The parts by angular momentum are those within its PAW sphere, which misses much of a diffuse orbital and can take in some of a neighbour's. Places are in Å from the defect's middle. They and the axes are in the Cartesian frame of the primitive cell below. A small v is a vacancy.", "structure_in_HSE06": {"in_words": "A 6-fold site of Ge is empty. A 3-fold site of O is empty. The two empty sites are 1.88 Å apart.", "atoms_as_element_x_y_z_spin": ["O 1.31 -1.31 -2.20 0.89", "O 1.29 -1.29 0.79 0.00", "O -0.98 -1.83 -0.72 0.02", "O 1.82 0.98 -0.72 0.02", "O -0.49 0.49 -2.24 0.00", "Ge 0.61 -0.61 2.23 0.00", "Ge -1.95 1.95 0.69 0.00", "O -0.89 2.56 2.09 0.00", "O -2.56 0.89 2.09 0.00", "O -0.92 -1.72 2.13 0.00", "O 1.72 0.92 2.13 0.00"]}, "spin_on_all_atoms_by_element": {"HSE06": {"Ge": -0.02, "O": 1.02}, "DD-PBE0": {"Ge": -0.02, "O": 1.02}, "r²SCAN": {"Ge": -0.03, "O": 1.02}, "PBEsol": {"Ge": -0.02, "O": 1.02}}, "isotopes": {"¹⁷O": {"I": "5/2", "γ/2π_MHz/T": -5.774, "Q_barn": -0.0256, "natural_abundance_percent": 0.038, "tests_on_radicals": {"with s-like spin": {"all_electron_a_in_HSE06_MHz": -275, "VASP's_error_percent": {"HSE06": 3, "r²SCAN": 15, "PBEsol": 6}}, "with pure p spin": {"all_electron_a_in_HSE06_MHz": -58.8, "VASP's_error_percent": {"HSE06": 5, "r²SCAN": 69, "PBEsol": 19}}, "VASP's_error_in_b_in_HSE06_percent": 2}}, "⁷³Ge": {"I": "9/2", "γ/2π_MHz/T": -1.49, "Q_barn": -0.19, "natural_abundance_percent": 7.73, "tests_on_radicals": {"with s-like spin": {"all_electron_a_in_HSE06_MHz": -209, "VASP's_error_percent": {"HSE06": -3, "r²SCAN": -4, "PBEsol": 0}}, "with pure p spin": {"all_electron_a_in_HSE06_MHz": -60.2, "VASP's_error_percent": {"HSE06": -12, "r²SCAN": -18, "PBEsol": 1}}, "VASP's_error_in_b_in_HSE06_percent": -1}}}, "about_the_shells": "No symmetry was imposed on the runs. The approximate point group has those of the crystal's operations that keep the nearby atoms within 0.07 Å (0.2 Å in a flexible network, if its bonds match), and the main spins and their couplings within 15%, in HSE06 or on a mesh if one was run. Spins and tensors are averaged over it, since the supercell and its k-point often have less symmetry than the defect. Where they split like nuclei by more than that, the group found is too low. A shell is the nuclei of one element that lie about as far from the defect's middle and whose principal values match within about 5% of the largest, by symmetry or by chance. Its values are their mean, and its place, neighbours and axis are those of one of them. Only the defect's own atoms, those with the most spin and the most strongly coupled are given, and none that lies nearly as close to the defect's image in the next cell. The values are for one frozen structure, whose spin can be gathered on fewer atoms than ESR finds. A real centre that hops or tunnels between like distortions shows their average, and one on another of the host's sites may differ.", "approximate_point_group": "Cs", "shells": [{"nucleus": "¹⁷O", "count": 1, "role": "the one with the most spin in HSE06", "place_Å": "1.31 -1.31 -2.20", "neighbours": "2 Ge at 1.90 to 1.91 Å", "spin_on_each_atom": {"HSE06": 0.89, "DD-PBE0": 0.891, "r²SCAN": 0.776, "PBEsol": 0.568}, "spin_in_its_sphere_in_HSE06": {"s": 0.013, "p": 0.713}, "isotropic_a_MHz": {"HSE06": -50.7, "DD-PBE0": -50.6, "r²SCAN": -93.1, "PBEsol": -18.9}, "core's_part_of_a_in_HSE06_MHz": 113, "axial_b_MHz": {"HSE06": -133, "DD-PBE0": -133, "r²SCAN": -118, "PBEsol": -83.8}, "principal_values_in_HSE06_MHz": [-316, 84.1, 80.3], "axis_of_b_in_HSE06": "0.71 0.71 0.00", "quadrupole_coupling_eQVzz/h_MHz": {"HSE06": -13.4, "DD-PBE0": -13.4, "r²SCAN": -10.9, "PBEsol": -5.91}, "η_in_HSE06": 0.84}, {"nucleus": "¹⁷O", "count": 2, "place_Å": "-0.98 -1.83 -0.72", "from_the_nearest_atom_with_the_most_spin_Å": 2.78, "neighbours": "2 Ge at 1.78 Å", "spin_on_each_atom": {"HSE06": 0.018, "DD-PBE0": 0.017, "r²SCAN": 0.04, "PBEsol": 0.063}, "spin_in_its_sphere_in_HSE06": {"s": 0.001, "p": 0.015}, "isotropic_a_MHz": {"HSE06": -6.89, "DD-PBE0": -6.9, "r²SCAN": -10.6, "PBEsol": -7.42}, "core's_part_of_a_in_HSE06_MHz": 2.5, "axial_b_MHz": {"HSE06": -3.35, "DD-PBE0": -3.31, "r²SCAN": -6.64, "PBEsol": -9.67}, "principal_values_in_HSE06_MHz": [-13.6, -3.59, -3.49], "axis_of_b_in_HSE06": "0.95 -0.02 -0.30", "quadrupole_coupling_eQVzz/h_MHz": {"HSE06": -6.79, "DD-PBE0": -6.8, "r²SCAN": -6.37, "PBEsol": -5.96}, "η_in_HSE06": 0.94}, {"nucleus": "⁷³Ge", "count": 1, "place_Å": "2.66 -2.66 -2.15", "from_the_nearest_atom_with_the_most_spin_Å": 1.9, "neighbours": "6 O at 1.87 to 1.90 Å", "spin_on_each_atom": {"HSE06": -0.008, "DD-PBE0": -0.008, "r²SCAN": -0.009, "PBEsol": -0.006}, "spin_in_its_sphere_in_HSE06": {"s": -0.004, "p": -0.009, "d": -0.001}, "isotropic_a_MHz": {"HSE06": 11.6, "DD-PBE0": 11.5, "r²SCAN": 11.6, "PBEsol": 11.5}, "axial_b_MHz": {"HSE06": 0.28, "DD-PBE0": 0.28, "r²SCAN": 0.29, "PBEsol": 0.19}, "principal_values_in_HSE06_MHz": [12.2, 11.4, 11.3], "axis_of_b_in_HSE06": "-0.70 0.70 -0.11", "quadrupole_coupling_eQVzz/h_MHz": {"HSE06": 13.5, "DD-PBE0": 13.5, "r²SCAN": 11.2, "PBEsol": 9.48}, "η_in_HSE06": 0.17}, {"nucleus": "¹⁷O", "count": 2, "place_Å": "1.80 0.90 -3.57", "from_the_nearest_atom_with_the_most_spin_Å": 2.65, "neighbours": "3 Ge at 1.87 to 1.92 Å", "spin_on_each_atom": {"HSE06": 0.018, "DD-PBE0": 0.017, "r²SCAN": 0.023, "PBEsol": 0.029}, "spin_in_its_sphere_in_HSE06": {"s": 0.001, "p": 0.016}, "isotropic_a_MHz": {"HSE06": -3.94, "DD-PBE0": -3.95, "r²SCAN": -3.61, "PBEsol": -0.53}, "core's_part_of_a_in_HSE06_MHz": 2.64, "axial_b_MHz": {"HSE06": -3.68, "DD-PBE0": -3.66, "r²SCAN": -4.59, "PBEsol": -5.11}, "principal_values_in_HSE06_MHz": [-11.3, -0.4, -0.14], "axis_of_b_in_HSE06": "-0.09 0.91 -0.39", "quadrupole_coupling_eQVzz/h_MHz": {"HSE06": 7.65, "DD-PBE0": 7.64, "r²SCAN": 7.32, "PBEsol": 7.07}, "η_in_HSE06": 0.13}, {"nucleus": "⁷³Ge", "count": 1, "place_Å": "0.34 -0.34 -3.53", "from_the_nearest_atom_with_the_most_spin_Å": 1.91, "neighbours": "6 O at 1.74 to 1.96 Å", "spin_on_each_atom": {"HSE06": -0.008, "DD-PBE0": -0.008, "r²SCAN": -0.009, "PBEsol": -0.007}, "spin_in_its_sphere_in_HSE06": {"s": -0.004, "p": -0.009, "d": -0.001}, "isotropic_a_MHz": {"HSE06": 10.3, "DD-PBE0": 10.2, "r²SCAN": 10.7, "PBEsol": 11.5}, "axial_b_MHz": {"HSE06": 0.34, "DD-PBE0": 0.34, "r²SCAN": 0.34, "PBEsol": 0.22}, "principal_values_in_HSE06_MHz": [11.0, 10.1, 9.81], "axis_of_b_in_HSE06": "-0.64 0.64 -0.43", "quadrupole_coupling_eQVzz/h_MHz": {"HSE06": 36.2, "DD-PBE0": 36.2, "r²SCAN": 32.6, "PBEsol": 29.0}, "η_in_HSE06": 0.3}, {"nucleus": "⁷³Ge", "count": 1, "place_Å": "-1.73 1.73 -2.17", "from_the_nearest_atom_with_the_most_spin_Å": 4.3, "neighbours": "6 O at 1.75 to 1.99 Å", "spin_on_each_atom": {"HSE06": -0.001, "DD-PBE0": -0.001, "r²SCAN": -0.001, "PBEsol": -0.001}, "isotropic_a_MHz": {"HSE06": 1.32, "DD-PBE0": 1.31, "r²SCAN": 1.79, "PBEsol": 2.2}, "axial_b_MHz": {"HSE06": 0.01, "DD-PBE0": 0.01, "r²SCAN": 0.01, "PBEsol": 0.0}, "principal_values_in_HSE06_MHz": [1.34, 1.31, 1.31], "quadrupole_coupling_eQVzz/h_MHz": {"HSE06": 25.4, "DD-PBE0": 25.4, "r²SCAN": 24.5, "PBEsol": 24.0}, "η_in_HSE06": 0.79}, {"nucleus": "⁷³Ge", "count": 2, "place_Å": "2.61 1.77 -2.11", "from_the_nearest_atom_with_the_most_spin_Å": 3.34, "neighbours": "6 O at 1.78 to 1.95 Å", "spin_on_each_atom": {"HSE06": -0.001, "DD-PBE0": -0.001, "r²SCAN": -0.001, "PBEsol": -0.001}, "isotropic_a_MHz": {"HSE06": 0.96, "DD-PBE0": 0.95, "r²SCAN": 1.95, "PBEsol": 2.33}, "axial_b_MHz": {"HSE06": -0.08, "DD-PBE0": -0.08, "r²SCAN": -0.07, "PBEsol": -0.04}, "principal_values_in_HSE06_MHz": [1.06, 1.02, 0.81], "axis_of_b_in_HSE06": "0.28 0.96 0.04", "quadrupole_coupling_eQVzz/h_MHz": {"HSE06": 43.9, "DD-PBE0": 43.9, "r²SCAN": 40.8, "PBEsol": 39.1}, "η_in_HSE06": 0.5}, {"nucleus": "⁷³Ge", "count": 1, "place_Å": "2.60 -2.60 -5.01", "from_the_nearest_atom_with_the_most_spin_Å": 3.36, "neighbours": "6 O at 1.87 to 1.95 Å", "spin_on_each_atom": {"HSE06": 0.0, "DD-PBE0": 0.0, "r²SCAN": -0.001, "PBEsol": -0.001}, "isotropic_a_MHz": {"HSE06": 0.59, "DD-PBE0": 0.59, "r²SCAN": 0.92, "PBEsol": 1.05}, "axial_b_MHz": {"HSE06": -0.06, "DD-PBE0": -0.06, "r²SCAN": -0.06, "PBEsol": -0.04}, "principal_values_in_HSE06_MHz": [0.66, 0.65, 0.47], "axis_of_b_in_HSE06": "-0.42 0.42 0.80", "quadrupole_coupling_eQVzz/h_MHz": {"HSE06": 17.5, "DD-PBE0": 17.6, "r²SCAN": 16.2, "PBEsol": 15.9}, "η_in_HSE06": 0.84}], "agreement_between_methods": {"about": "Each is against HSE06. The overlap is 1 − Σ|s − s′|/Σ(|s| + |s′|) over all atoms, and is 1 where their spins are the same. The counts and the mean are over the shells above that have a principal value of 5 MHz or more in HSE06, and the mean is of the changes' sizes, in the principal value whose axis lies nearest to that of HSE06's largest. DD-PBE0 has nearly HSE06's share of exact exchange in this host, so their agreement is little test.", "DD-PBE0": {"overlap_of_the_atoms'_spins": 1.0, "shells_with_the_same_sign_of_a": "5 of 5", "same_strongest_shell": true, "mean_change_in_the_largest_principal_value_percent": 1}, "r²SCAN": {"overlap_of_the_atoms'_spins": 0.88, "shells_with_the_same_sign_of_a": "5 of 5", "same_strongest_shell": true, "mean_change_in_the_largest_principal_value_percent": 19}, "PBEsol": {"overlap_of_the_atoms'_spins": 0.68, "shells_with_the_same_sign_of_a": "5 of 5", "same_strongest_shell": true, "mean_change_in_the_largest_principal_value_percent": 31}}, "host_crystal": {"space_group": "P4_2/mnm", "primitive_cell_Å": ["0.0000 0.0000 2.8701", "4.4116 0.0000 0.0000", "0.0000 4.4116 0.0000"], "supercell_matrix": [[3, 0, 2], [-3, 2, 0], [-3, 0, 2]], "nearest_image_Å": 12.3}, "run_times": ["a rough start in PBEsol or PBEsol+U, an HSE06 relaxation, and the couplings in HSE06 and then in the three other methods, in VASP (142 atoms): 4,416 s on 16 vCPUs (Intel Xeon)."]}